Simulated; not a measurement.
{"formula": "Sr3(PO4)2", "space_group": "R-3m", "property": "shifts of the vibrations at Γ with pressure", "method": {"name": "harmonic modes at Γ, from force constants by perturbation theory in r²SCAN, in cells with 2% less and more volume, with the shape and atoms relaxed", "program": "The DFT code, with our own scripts for the modes and their slopes", "known_error": "In our tests on 14 insulators without moments, half of 62 measured slopes, all under 10 cm⁻¹ per GPa, were met within 0.4, and nine in ten within 1.1."}, "notes": ["A Grüneisen parameter is −d ln ν/d ln V, and a slope is that times the frequency over the bulk modulus, both at zero pressure and 0 K.", "In our tests, two codes' Grüneisen parameters differed by up to 0.15 for lines above 170 cm⁻¹, and mostly by up to 0.4 for those from 90 to 150, and none under 90 was compared. For a line near 90 cm⁻¹ that pressure softens fast, they were −5.9 and −4.4.", "Polar modes are taken at their transverse frequencies.", "The remaining notes are on the crystal's structure and ground state.", "The gap in r²SCAN is typically 20 to 30% too narrow, by our tests."], "values": {"highest_mode_slope_cm-1_per_GPa": 4.4, "highest_mode_gruneisen_parameter": 0.39, "least_gruneisen_parameter_of_modes_from_50_cm-1": 0.26, "modes": [{"frequency_cm-1": 65, "symmetry": "Eu", "allowed_in": "infrared", "gruneisen_parameter": 3.3, "slope_cm-1_per_GPa": 2.2, "kinetic_energy_and_motion": "Sr 65%, O 33%"}, {"frequency_cm-1": 120, "symmetry": "A2g", "allowed_in": "neither Raman nor infrared", "gruneisen_parameter": 3.8, "slope_cm-1_per_GPa": 4.7, "kinetic_energy_and_motion": "O 100%; turns PO₄ groups"}, {"frequency_cm-1": 131, "symmetry": "Eu", "allowed_in": "infrared", "gruneisen_parameter": 3.5, "slope_cm-1_per_GPa": 4.8, "kinetic_energy_and_motion": "Sr 60%, O 31%"}, {"frequency_cm-1": 140, "symmetry": "Eg", "allowed_in": "Raman", "gruneisen_parameter": 2.2, "slope_cm-1_per_GPa": 3.2, "kinetic_energy_and_motion": "Sr 96%"}, {"frequency_cm-1": 145, "symmetry": "A1g", "allowed_in": "Raman", "gruneisen_parameter": 1.6, "slope_cm-1_per_GPa": 2.4, "kinetic_energy_and_motion": "Sr 95%"}, {"frequency_cm-1": 158, "symmetry": "A1u", "allowed_in": "neither Raman nor infrared", "gruneisen_parameter": 2.6, "slope_cm-1_per_GPa": 4.3, "kinetic_energy_and_motion": "O 100%; turns PO₄ groups"}, {"frequency_cm-1": 168, "symmetry": "Eg", "allowed_in": "Raman", "gruneisen_parameter": 2.2, "slope_cm-1_per_GPa": 3.9, "kinetic_energy_and_motion": "O 69%, P 28%; shifts PO₄ groups"}, {"frequency_cm-1": 190, "symmetry": "A2u", "allowed_in": "infrared", "gruneisen_parameter": 1.75, "slope_cm-1_per_GPa": 3.5, "kinetic_energy_and_motion": "Sr 99%"}, {"frequency_cm-1": 204, "symmetry": "A2u", "allowed_in": "infrared", "gruneisen_parameter": 2.88, "slope_cm-1_per_GPa": 6.1, "kinetic_energy_and_motion": "Sr 42%, O 39%, P 19%; shifts PO₄ groups"}, {"frequency_cm-1": 217, "symmetry": "Eu", "allowed_in": "infrared", "gruneisen_parameter": 1.55, "slope_cm-1_per_GPa": 3.5, "kinetic_energy_and_motion": "O 80%, Sr 17%; turns PO₄ groups"}, {"frequency_cm-1": 218, "symmetry": "Eg", "allowed_in": "Raman", "gruneisen_parameter": 1.54, "slope_cm-1_per_GPa": 3.5, "kinetic_energy_and_motion": "O 98%; turns PO₄ groups"}, {"frequency_cm-1": 242, "symmetry": "A1g", "allowed_in": "Raman", "gruneisen_parameter": 2.03, "slope_cm-1_per_GPa": 5.1, "kinetic_energy_and_motion": "O 59%, P 36%; shifts PO₄ groups"}, {"frequency_cm-1": 409, "symmetry": "Eg", "allowed_in": "Raman", "gruneisen_parameter": 0.52, "slope_cm-1_per_GPa": 2.2, "kinetic_energy_and_motion": "O 100%; bends PO₄ groups"}, {"frequency_cm-1": 440, "symmetry": "Eu", "allowed_in": "infrared", "gruneisen_parameter": 0.57, "slope_cm-1_per_GPa": 2.6, "kinetic_energy_and_motion": "O 100%; bends PO₄ groups"}, {"frequency_cm-1": 553, "symmetry": "Eu", "allowed_in": "infrared", "gruneisen_parameter": 0.27, "slope_cm-1_per_GPa": 1.5, "kinetic_energy_and_motion": "O 73%, P 27%; bends PO₄ groups"}, {"frequency_cm-1": 555, "symmetry": "A2u", "allowed_in": "infrared", "gruneisen_parameter": 0.26, "slope_cm-1_per_GPa": 1.5, "kinetic_energy_and_motion": "O 72%, P 27%; bends PO₄ groups"}, {"frequency_cm-1": 563, "symmetry": "Eg", "allowed_in": "Raman", "gruneisen_parameter": 0.27, "slope_cm-1_per_GPa": 1.6, "kinetic_energy_and_motion": "O 75%, P 25%; bends PO₄ groups"}, {"frequency_cm-1": 617, "symmetry": "A1g", "allowed_in": "Raman", "gruneisen_parameter": 0.42, "slope_cm-1_per_GPa": 2.7, "kinetic_energy_and_motion": "O 83%, P 16%; bends PO₄ groups"}, {"frequency_cm-1": 946, "symmetry": "A2u", "allowed_in": "infrared", "gruneisen_parameter": 0.54, "slope_cm-1_per_GPa": 5.3, "kinetic_energy_and_motion": "O 98%; stretches P–O symmetrically"}, {"frequency_cm-1": 952, "symmetry": "A1g", "allowed_in": "Raman", "gruneisen_parameter": 0.5, "slope_cm-1_per_GPa": 5.0, "kinetic_energy_and_motion": "O 100%; stretches P–O symmetrically"}, {"frequency_cm-1": 997, "symmetry": "Eg", "allowed_in": "Raman", "gruneisen_parameter": 0.52, "slope_cm-1_per_GPa": 5.4, "kinetic_energy_and_motion": "O 56%, P 44%; stretches P–O antisymmetrically"}, {"frequency_cm-1": 1005, "symmetry": "Eu", "allowed_in": "infrared", "gruneisen_parameter": 0.51, "slope_cm-1_per_GPa": 5.3, "kinetic_energy_and_motion": "O 55%, P 45%; stretches P–O antisymmetrically"}, {"frequency_cm-1": 1064, "symmetry": "A2u", "allowed_in": "infrared", "gruneisen_parameter": 0.35, "slope_cm-1_per_GPa": 3.9, "kinetic_energy_and_motion": "O 62%, P 38%; stretches P–O antisymmetrically"}, {"frequency_cm-1": 1070, "symmetry": "A1g", "allowed_in": "Raman", "gruneisen_parameter": 0.39, "slope_cm-1_per_GPa": 4.4, "kinetic_energy_and_motion": "O 55%, P 45%; stretches P–O antisymmetrically"}], "bulk_modulus_GPa": 96, "percent_change_of_axes_for_1_percent_of_volume": {"a": 0.36, "c": 0.29}}, "measured": ["The measured highest Raman-active phonon that isn't an LO mode is 1071 cm⁻¹, at room temperature, by Raman spectroscopy, on a powder (Zhai et al., Solid State Communications, 2011).", "A measured frequency includes anharmonicity, which a harmonic one leaves out, and a mode that the measurement doesn't see can lie higher.", "Measured: bulk modulus 89.5 GPa (powder, room-temperature synchrotron XRD in multianvil press to 20 GPa)."], "structure": {"cell": {"a": 5.391, "c": 19.821}, "sites": [["Sr", "3a", 0, 0, 0], ["Sr", "6c", 0, 0, 0.2066], ["P", "6c", 0, 0, 0.4067], ["O", "6c", 0, 0, 0.3294], ["O", "18h", 0.156, 0.844, 0.5668]], "relaxed_in": "r²SCAN", "starting_structure": "a measured one from the Crystallography Open Database"}, "ground_state": {"method": "r²SCAN", "program": "dft", "energy_above_hull_meV_per_atom": 0, "magnetic_order": "none"}, "notes_on_the_results": {"notes": ["A separate calculation of its harmonic spectrum, by frozen waves, found no imaginary mode at its own wavevectors."]}, "run_times": {"this_property": ["r²SCAN relaxation in a fixed cell, 5 runs (13 atoms, 245 k-points): from 4 s (2 steps) to 11 s (6 steps) on 16 vCPUs (AMD EPYC), summing to 37 s.", "r²SCAN DFPT Γ-point phonons with their ground state, 3 runs (13 atoms, 108 k-points): 13 to 17 s each on 16 vCPUs (AMD EPYC), summing to 44 s.", "Together these used 22 vCPU-minutes."]}}